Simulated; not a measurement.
{"step": "Ga• + H₂O → Ga–OH + H", "site": "a dangling bond on Ga, backed by three As", "place": "0.8 Å into the In₀.₅Ga₀.₅As from interface 2, the lower (110) face of In₀.₅Ga₀.₅As under Al₂O₃", "stack": "Al₂O₃ on In₀.₅Ga₀.₅As(110)", "series": ["a molecule that passivates one dangling bond and frees an H atom (at H118, a dangling bond on Ga, backed by three As) in a stack of Al₂O₃ on In₀.₅Ga₀.₅As(110), by the molecule", "the step X• + H₂O → X–OH + H (X is the site's own atom), at the dangling bonds in a stack of Al₂O₃ on In₀.₅Ga₀.₅As(110)"], "model": "The clean cell has 262 atoms and is 11.8 × 12.5 Å in the plane. It repeats 18 Å of In₀.₅Ga₀.₅As and 12 Å of amorphous Al₂O₃, with no vacuum. The cell is a periodic stack of 18 Å of In₀.₅Ga₀.₅As(110), at its own r²SCAN lattice in the plane, and 12 Å of amorphous Al₂O₃, of about 3.2 g/cm³. The alloy is ordered, with In and Ga in alternate (110) planes, and Ga in the outer ones. The channel's two faces have 8 Ga–O, 4 As–Al, 2 Ga–H and 2 As–H bonds. The film has just enough oxygen to close every shell. The learned potentials NEP89 and PET-MAD melted the film and cooled it over about 110 ps, with restraints that kept the faces' chosen bonds, the layers and a small dipole, and kept it from crystallising. It was chosen from several such quenches for a clean gap and a weak field in the channel, in r²SCAN. r²SCAN made and undid 12 defects in it, to let it settle, and relaxed its atoms and its period. A real interface has many local structures, and this is only one model. Its faces' As was allowed to bond to the film's metal but not to O, which sets a large dipole. Six As and two Ga atoms there are threefold. In HSE06 the film's bands, and probably its defects' levels with them, lie 1.5 eV lower against the channel than on a cation-terminated (001) face, and the barrier for electrons is 1.2 eV in place of 2.8. Measured barriers are nearer the latter.", "method": "Plane-wave PAW DFT in our DFT code, with waves that fade out about a cutoff of 510 eV and end at 561, the one k-point (¼, ¼, ¼) and 0.01 eV of Gaussian smearing. A model of springs sketched routes for this step, with its possible partners and the sides from which they meet. A learned potential followed those, and proposed 4 routes. The meta-GGA r²SCAN took a single point at each one's top, and relaxed the ends of each, with all atoms free in a fixed lattice. It ran a climbing-image nudged elastic band of five inner images on 1 of them. The screened hybrid HSE06 then relaxed that route's ends and band again. The values in the double range-separated hybrid HISS and the long-range corrected hybrid LC-ωPBE are single points on HSE06's structures. The values in r²SCAN+rVV10 and the GGA RPBE are single points on r²SCAN's structures. The periodic images of each stage's fitted dipole are removed by this study's own model of layered dielectrics. Every functional's start, top and end were solved with a search for lower electronic states. This is one step at one site of one model, and another mechanism can be lower. The energies have no vibrations, tunnelling or temperature.", "known_errors": "Against 10 measured activation energies of H₂'s reaction with dangling bonds and of the H's loss, with zero-point terms, HSE06 was 0.35 eV off on average (16% of their size). That missed our marks, but beat predicting no change between like cases. The others' mean misses were: HISS 0.36 eV (17%), r²SCAN 0.39 eV (18%). At the Si and Ge of a channel, its barriers counted from H₂ in the gas were on average 0.33 eV too low (21%), and its energies to free an H atom 0.48 eV too high (18%). Some of the measured barriers count from H₂ dissolved in the oxide, which could move that first error by 0.1 eV (6%) either way. Those are all in Si, SiGe, SiC or SiO₂, and no other material's, passivant's or step's energy was checked. In 162 cases drawn at random, a wider search from another seed found a top over 0.1 eV lower in r²SCAN for 11, by up to 1.05 eV (65% of its barrier). In 124 cases, VASP's r²SCAN barrier on the same structures differed by 0.01 eV on average (0.9%).", "notes": ["In HSE06 and r²SCAN the H that is given off ends bonded to As7, and not as a free atom.", "In HSE06 an atom over 5 Å away moves by over 0.4 Å between the ends, so the energies may include a change in the stack itself.", "In r²SCAN another route's start, with the reactants placed otherwise, lies 0.09 eV under this one's, so the barrier from there is that much higher.", "In r²SCAN another route's end, with the products placed otherwise, lies 0.65 eV under this one's, so the barrier from there is that much higher.", "In HSE06, HISS, LC-ωPBE, r²SCAN, r²SCAN+rVV10 and RPBE the start has spin or a change of bonds elsewhere in the stack. Its energy then depends on this thin cell, so no barrier or reaction energy uses it.", "In HSE06, HISS, LC-ωPBE, r²SCAN, r²SCAN+rVV10 and RPBE the top has spin or a change of bonds elsewhere in the stack. Its energy then depends on this thin cell, so no barrier or reaction energy uses it.", "In HSE06, HISS, LC-ωPBE, r²SCAN, r²SCAN+rVV10 and RPBE the end has spin or a change of bonds elsewhere in the stack. Its energy then depends on this thin cell, so no barrier or reaction energy uses it."], "conventions": "The reaction energy is the end's less the start's. Each is this route's own local minimum, with the reactants or the products side by side, and their lowest form can lie well under it. Atoms keep their numbers in the clean stack, but for added ones and the site's own H, which follow those, and z runs across the layers. Each near atom is given in one periodic image, so a bond may cross the cell's edge. An IAO charge is an atom's charge in our DFT code's intrinsic atomic orbitals.", "bonds_in_HSE06": {"broken": ["As7–Ga8", "O263–H265"], "formed": ["As7–H265", "Ga8–O170", "Al257–O263"]}, "paths": {"HSE06": {"distance_along_it_angstrom": [0.0, 0.99, 1.97, 2.47, 3.45, 4.66, 5.96], "uncorrected_energy_eV": [0.0, 0.14, 0.1, 0.07, 1.1, 0.94, 0.75], "lengths_angstrom": {"Ga5–O263": [2.1, 2.12, 2.08, 2.09, 1.88, 1.86, 1.98], "As7–Ga8": [2.55, 2.55, 2.6, 2.62, 3.47, 3.55, 3.57], "As7–H265": [3.7, 3.21, 2.73, 2.76, 1.67, 1.53, 1.53], "Ga8–O170": [2.63, 2.68, 2.64, 2.57, 2.15, 2.09, 2.09], "Al257–O263": [4.19, 4.0, 3.85, 3.78, 3.8, 2.72, 2.01], "O263–H265": [0.99, 0.97, 0.97, 0.97, 1.49, 2.59, 2.89]}}, "r²SCAN": {"distance_along_it_angstrom": [0.0, 1.28, 2.5, 3.59, 4.4, 5.41, 6.34], "uncorrected_energy_eV": [0.0, 0.17, 0.07, 0.96, 0.83, 0.66, 0.57], "lengths_angstrom": {"Ga5–O263": [2.08, 2.1, 2.09, 1.89, 1.85, 1.95, 1.98], "As7–Ga8": [2.56, 2.57, 2.6, 3.46, 3.51, 3.54, 3.56], "As7–H265": [3.7, 3.0, 2.89, 1.68, 1.53, 1.53, 1.53], "Ga8–O170": [2.6, 2.65, 2.6, 2.14, 2.09, 2.08, 2.08], "Al257–O263": [4.17, 3.9, 3.66, 3.77, 3.07, 2.19, 2.01], "O263–H265": [0.99, 0.97, 0.97, 1.49, 2.32, 2.81, 2.88]}}}, "hydrogen's_vibrations_in_r²SCAN": {"moving_atoms_with_all_others_held": ["H265"], "harmonic_modes_per_cm": {"start": [810, 1268, 3142], "top": ["193i", 921, 963], "end": [572, 627, 2085]}, "zero_point_energy_to_add_eV": {"barrier": {"H": -0.207, "D": -0.146}, "reverse_barrier": {"H": -0.087, "D": -0.061}, "reaction_energy": {"H": -0.12, "D": -0.085}}}, "electrons_in_HSE06": {"gap of In₀.₅Ga₀.₅As, eV": 0.52, "start": {"iao_charges": {"O263": -0.67, "H264": 0.39, "H265": 0.4, "Ga5": 0.31}, "hirshfeld_spins": {"Ga8": 0.33, "As7": 0.12, "As20": 0.09, "O170": 0.06}}, "top": {"iao_charges": {"O263": -0.75, "H264": 0.37, "H265": 0.16, "Ga5": 0.38}, "hirshfeld_spins": {"Ga8": 0.36, "As20": 0.17, "As9": 0.08}}, "end": {"iao_charges": {"O263": -0.75, "H264": 0.38, "H265": 0.01, "Ga5": 0.37}, "hirshfeld_spins": {"Ga8": 0.36, "As20": 0.17, "As9": 0.09}}}, "ends_in_HSE06": {"start": [{"atom": "O263", "bonds_angstrom": {"H265": 0.987, "H264": 0.988, "Ga5": 2.095}, "bond_angles_degrees": [103.3, 111.4, 133.2]}, {"atom": "H264", "bonds_angstrom": {"O263": 0.988}}, {"atom": "H265", "bonds_angstrom": {"O263": 0.987}}, {"atom": "Ga5", "bonds_angstrom": {"O263": 2.095, "As17": 2.456, "As1": 2.497, "As6": 2.511}, "bond_angles_degrees": [90.2, 97.3, 112.4, 114.0, 115.8, 122.4]}], "end": [{"atom": "O263", "bonds_angstrom": {"H264": 0.972, "Ga5": 1.976, "Al257": 2.012}, "bond_angles_degrees": [106.1, 114.3, 127.3]}, {"atom": "H264", "bonds_angstrom": {"O263": 0.972}}, {"atom": "H265", "bonds_angstrom": {"As7": 1.526}}, {"atom": "Ga5", "bonds_angstrom": {"O263": 1.976, "As6": 2.46, "As17": 2.537, "As1": 2.6}, "bond_angles_degrees": [89.5, 106.4, 112.6, 113.5, 115.7, 119.0]}]}, "near_atoms_in_HSE06_angstrom": {"start": {"H265": [-1.66, -1.15, -0.8], "O263": [-1.62, -0.18, -0.64], "As7": [1.77, -1.36, 0.56], "H264": [-1.35, 0.18, -1.51], "Al221": [0.63, -2.07, -1.46], "Ga5": [-3.02, 0.42, 0.8], "In24": [0.14, -1.48, 2.61], "Ga11": [2.93, 0.87, 0.69], "As12": [1.43, 2.7, 0.2], "As17": [-1.48, 0.55, 2.71], "O207": [-0.96, -2.72, -1.39], "O213": [1.34, -1.07, -2.86], "O202": [-1.04, 0.15, -3.18], "In21": [0.15, 2.6, 2.5], "Al128": [0.43, -0.07, -4.03], "As1": [-4.39, -1.62, 0.33], "Al255": [-2.61, 0.24, -3.78], "O208": [1.13, 1.61, -4.31], "Ga2": [-3.22, -3.64, 1.05], "O233": [-3.48, 1.58, -2.96], "O117": [-1.64, 4.2, -1.96], "As6": [-4.24, 2.54, 0.22], "Al162": [-1.42, -4.14, -2.3], "Ga8": [3.27, -3.42, 0.7], "Al257": [-2.63, 3.18, -2.92], "O261": [-3.38, -1.39, -3.67], "O195": [-1.55, 2.76, -4.29], "In18": [-5.77, -1.53, 2.56], "O170": [4.55, -4.89, -1.06], "In15": [-5.67, 2.58, 2.48]}, "top, those over 0.1 Å from the start": {"H265": [0.0, 0.0, 0.0], "O263": [-1.28, 0.64, -0.42], "As7": [1.33, -0.93, 0.41], "H264": [-1.32, 0.42, -1.36], "Al221": [0.54, -2.12, -1.52], "Ga5": [-2.8, 0.58, 0.69], "Ga11": [2.91, 0.97, 0.66], "As12": [1.43, 2.8, 0.22], "O207": [-0.98, -2.86, -1.37], "As1": [-4.21, -1.48, 0.19], "Ga2": [-3.12, -3.53, 0.93], "Ga8": [3.3, -3.77, 0.57], "In18": [-5.69, -1.47, 2.39], "O170": [4.43, -4.78, -0.96]}, "end, those over 0.1 Å from the start": {"H265": [0.29, 0.19, 0.02], "O263": [-1.91, 1.68, -1.13], "As7": [1.34, -0.86, 0.36], "H264": [-1.38, 1.0, -1.59], "Al221": [0.51, -2.13, -1.55], "Ga5": [-2.93, 1.0, 0.42], "In24": [0.07, -1.3, 2.63], "Ga11": [2.98, 1.03, 0.66], "As12": [1.46, 2.82, 0.21], "As17": [-1.53, 0.76, 2.52], "O207": [-1.0, -2.88, -1.3], "O213": [1.29, -1.15, -2.91], "O202": [-1.08, -0.02, -3.2], "In21": [0.17, 2.74, 2.48], "As1": [-4.13, -1.28, 0.07], "Al255": [-2.66, 0.14, -3.74], "Ga2": [-3.0, -3.31, 0.8], "O233": [-3.58, 1.47, -3.04], "O117": [-1.69, 4.31, -1.87], "As6": [-4.46, 2.92, 0.22], "Ga8": [3.33, -3.83, 0.53], "Al257": [-2.55, 2.95, -2.56], "O261": [-3.43, -1.48, -3.66], "O195": [-1.56, 2.66, -4.14], "In18": [-5.61, -1.37, 2.28], "O170": [4.4, -4.82, -0.96], "In15": [-5.7, 2.74, 2.51]}}, "run_times": ["r²SCAN relaxation in our DFT code (262 atoms): 150 s on 16 vCPUs (AMD EPYC).", "r²SCAN single point with a search for lower states in our DFT code, 5 runs (261 to 264 atoms): 126 to 368 s each on 32 vCPUs (AMD EPYC, Intel Xeon).", "sketches of the reaction's routes from a model of springs: 5 s on 2 vCPUs (AMD EPYC).", "searches for saddles and their ends with a learned potential, and not DFT (264 atoms): 179 s on one shared H100.", "r²SCAN single point in our DFT code, 4 runs (264 atoms): 86 to 333 s each on 32 vCPUs (AMD EPYC, Intel Xeon).", "r²SCAN relaxation of a reaction's end in our DFT code, 9 runs (261 to 264 atoms): 199 to 778 s each on 32 vCPUs (AMD EPYC, Intel Xeon).", "r²SCAN elastic band in our DFT code (264 atoms): 2,683 s on 32 vCPUs (Intel Xeon).", "HSE06 relaxation in our DFT code (262 atoms): 30 s on one H200.", "HSE06 single point with a search for lower states in our DFT code (262 atoms): 59 s on one H200.", "HSE06 relaxation of a reaction's end in our DFT code, 2 runs (264 atoms): 856 to 909 s each on 32 vCPUs (Intel Xeon).", "HSE06 elastic band in our DFT code (264 atoms): 359 s on one H100.", "HSE06 single point with a search for lower states in our DFT code, 4 runs (261 to 264 atoms): 56 to 61 s each on one H100.", "HSE06 relaxation of a reaction's end in our DFT code (261 atoms): 38 s on one H100.", "HISS single point with a search for lower states in our DFT code, 5 runs (261 to 264 atoms): 71 to 85 s each on one H100.", "RPBE single point with a search for lower states in our DFT code, 5 runs (261 to 264 atoms): 158 to 272 s each on 32 vCPUs (AMD EPYC, Intel Xeon).", "r²SCAN+rVV10 single point with a search for lower states in our DFT code, 5 runs (261 to 264 atoms): 251 to 515 s each on 32 vCPUs (AMD EPYC, AMD EPYC 9755, Intel Xeon).", "LC-ωPBE single point with a search for lower states in our DFT code, 5 runs (261 to 264 atoms): 123 to 155 s each on one H100.", "r²SCAN displacements of hydrogen in our DFT code, 3 runs (264 atoms): 306 to 418 s each on 32 vCPUs (AMD EPYC, Intel Xeon)."]}